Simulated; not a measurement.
{"formula": "K3Bi2MnSe6", "space_group": "C2/m", "property": "magnetic ground state among collinear orders", "method": {"name": "r²SCAN+rVV10", "program": "dft", "known_error": "On metals of V to Ni other than oxides and halides in our tests, it told rightly whether a magnet has a net moment or is an antiferromagnet in 82 of 96, made strong magnets' net moments 14% too large on average, and gave moments to 13 of 22 that have no magnetic order. Its competing phases and elements may have used any of our builds. Put on one zero, their energies agreed within 0.13 meV per atom in nine of ten, but about one magnetic run in fifty ended in another state."}, "notes": ["The moments are spins alone, and a site's is that within a sphere whose radius is about 0.4 of its atom's shortest bond.", "A label such as Se1 counts that element's sites, in the structure's order.", "The values with spin–orbit coupling rest on a further run, with no atom moved and the spins started along c. All the others leave it out.", "The polarisation is averaged over about 0.1 eV.", "r²SCAN+rVV10 can give a metal moments that are too large, or that the real one lacks, and can choose the wrong order."], "caution": "Some of these results are doubtful; see the notes after them.", "values": {"magnetic_order": "ferromagnetic", "kind_of_order_is_decided_in_this_method": false, "net_moment_μB_per_formula_unit": 4.0, "magnetisation_T": 0.14, "site_moments_μB": {"Mn": 3.96, "Se1": -0.08}, "spin_polarisation_at_fermi_level_percent": 100, "whole_band_gap_of_the_insulating_spin_eV": 1.85, "with_spin_orbit": {"sizes_of_spin_moments_μB": {"Mn": 3.96}, "net_spin_moment_μB_per_formula_unit": 4.0}, "without_it_on_the_same_k_points": {"sizes_of_spin_moments_μB": {"Mn": 3.96}, "net_spin_moment_μB_per_formula_unit": 4.0}, "list_of_orders": [{"order": "spins opposed in none of the Mn–Mn pairs at 7.14 Å, none at 7.21 Å and all at 7.92 Å", "energy_meV_per_magnetic_atom": -0.3}, {"order": "parallel spins", "energy_meV_per_magnetic_atom": 0}, {"order": "spins opposed in all of the Mn–Mn pairs at 7.14 Å, half at 7.21 Å and none at 7.92 Å", "energy_meV_per_magnetic_atom": 2.4}, {"order": "spins opposed in all of the Mn–Mn pairs at 7.14 Å, half at 7.21 Å and all at 7.92 Å", "energy_meV_per_magnetic_atom": 2.5}]}, "structure": {"cell": {"a": 7.139, "b": 12.537, "c": 7.92, "beta": 107.55}, "sites": [["K", "2a", 0, 0, 0], ["K", "4g", 0, 0.3263, 0], ["Bi", "4h", 0, 0.1693, 0.5], ["Mn", "2d", 0, 0.5, 0.5], ["Se", "4i", 0.2729, 0, 0.697], ["Se", "8j", 0.2238, 0.345, 0.707]], "relaxed_in": "r²SCAN+rVV10", "starting_structure": "a calculated one from the Alexandria database"}, "ground_state": {"method": "r²SCAN+rVV10", "program": "dft", "energy_above_hull_meV_per_atom": 52}, "notes_on_the_results": {"notes": ["By their coarse meshes of k-points, the list's energies can be several meV off.", "The magnetic order is undecided, since the lowest states are too close to rank with confidence. One of them has opposed spins and no net moment, and the values are for another.", "No state is clearly lower than this one, of those found from six collinear starts. The list's distances and energies, per Mn, are from rougher runs with fewer k-points, on the structure relaxed from parallel spins. With the full k-points, and relaxed only where that promised a gain, the best other state lies 0.2 meV per Mn lower. That is so slight that parallel spins are shown by convention. The list leaves out further states, from +4.5 up.", "It is a half-metal, with its gap in the minority spin.", "The ground state's bands, in r²SCAN+rVV10, touch or overlap only slightly, and that functional can close a real gap."]}}